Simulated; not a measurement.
{"formula": "BaMn2Sb2", "space_group": "I4/mmm", "property": "relaxed structure and ground state", "method": {"name": "vdW-DF-cx", "program": "VASP 6.6.1", "in_general": "The crystal is relaxed with density functional theory in VASP, a plane-wave PAW code, using vdW-DF-cx, a nonlocal van der Waals functional, with spin. DFT starts from a learned potential's guess (PET-MAD or PET-OMat) where that lies near the starting structure, and from the starting structure too where the guess goes far. A few collinear magnetic orders are tried wherever a moment survives, and the relaxation keeps the starting symmetry unless such an order lowers it. All this is at 0 K, for perfectly ordered crystals, without zero-point energy, spin–orbit coupling or a Hubbard U. VASP gives the energies, forces and stresses, and our own optimiser moves the atoms and the cell, with the stress corrected for the finite cutoff.", "caveats": ["This functional's exchange is a GGA's, which makes a magnetic insulator's gap far too narrow, or closes it. In our test rev-vdW-DF2 gave NiCl₂ 1.0 eV, where HSE06 gave 4.2."]}, "notes": ["This functional's exchange is a GGA's, which makes a magnetic insulator's gap far too narrow, or closes it. In our test rev-vdW-DF2 gave NiCl₂ 1.0 eV, where HSE06 gave 4.2."], "structure": {"cell": {"a": 4.314, "c": 13.813}, "sites": [["Ba", "2a", 0, 0, 0], ["Mn", "4d", 0, 0.5, 0.25], ["Sb", "4e", 0, 0, 0.3643]], "relaxed_in": "vdW-DF-cx", "starting_structure": "a calculated one from the Materials Project", "before_relaxation": {"space_group": "I4/mmm", "cell": {"a": 4.53, "c": 12.944}, "sites": [["Ba", "2a", 0, 0, 0], ["Mn", "4d", 0, 0.5, 0.25], ["Sb", "4e", 0, 0, 0.3638]]}}, "values": {"volume_Å3_per_atom": 25.71, "density_g_per_cm3": 6.34, "formation_energy_eV_per_atom": -0.406, "band_gap_eV": 0.07, "least_direct_gap_eV": 0.24, "magnetic_order": "antiferromagnetic", "net_spin_moment_μB_per_formula_unit": 0.0, "largest_atomic_spin_moment_μB": 3.6}, "notes_on_the_results": {"notes": ["Relaxed BaMn₂Sb₂: space group I4/mmm, 5 atoms in the primitive cell, 25.71 Å³ per atom, 6.34 g/cm³", "Neighbours: Ba has 8 Sb at 3.58 Å. Mn has 4 Sb at 2.67 Å and 4 Mn at 3.05 Å. Sb has 4 Mn at 2.67 Å and 4 Ba at 3.58 Å. The shortest Sb–Sb distance is 3.75 Å.", "Formation energy: −0.406 eV per atom, from bcc Ba (space group Im-3m), antiferromagnetic fcc Mn (space group Fm-3m, not its usual form) and rhombohedral Sb (space group R-3m).", "Magnetism: antiferromagnetic, with no net moment. Spins are opposed in all of the Mn–Mn pairs at 3.05 Å and in none at 4.31 Å. The spins form alternating (101) layers, 2.1 Å apart. The moments within atomic spheres, whose radii are about 0.4 of each atom's shortest bond and so grow with it, are Mn ±3.60 μB.", "This is the lowest state found from 13 collinear starts. On one structure close to the final one, rougher runs with fewer k-points give the states these energies in meV per Mn, by the share of Mn–Mn pairs that are opposed: this order (all at 3.05 Å and all at 6.91 Å), −300; all at 3.05 Å and none at 6.91 Å, −275; half at 3.05 Å and none at 6.91 Å, −179; half at 3.05 Å and half at 6.91 Å, −148; parallel, 0. With each relaxed and with the full k-points, this state lies 273 meV per Mn below parallel spins. The list leaves out further states, from −2.0 up.", "Band gap (vdW-DF-cx): 0.07 eV, indirect, from a point near k = (0.03, 0.03, 0) to a point near k = (0, 0, 0.55). At their nearest, the two edges' k-points lie 0.26 Å⁻¹ apart. The least direct gap is 0.24 eV, at a point near k = (0, 0, 0.15). Here k is in the reciprocal axes of the conventional cell."]}, "run_times": {"this_calculation": ["VASP, vdW-DF-cx single point, 20 runs (spin-polarised): from 39 s (5 atoms, 32 k-points, light settings) to 7.7 min (10 atoms, 144 k-points, light settings) on 16 vCPUs, summing to 60 min.", "The learned potential PET-OMat, finite-difference Hessian to precondition DFT's relaxation, 4 runs (5 atoms): 9 to 10 s each on 4 vCPUs (AMD EPYC), summing to 39 s.", "VASP, vdW-DF-cx relaxation, 4 runs (5 atoms, spin-polarised): from 2.6 min (147 k-points, 3 steps) to 6.1 min (400 k-points, 4 steps) on 16 vCPUs, summing to 17 min.", "VASP, vdW-DF-cx single point with band energies (5 atoms, 400 k-points, bands at 111 k-points, spin-polarised): 4.7 min on 16 vCPUs (AMD EPYC).", "Together these used 22 vCPU-hours."]}}